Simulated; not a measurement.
{"formula": "YCuS2", "space_group": "Pnma", "property": "point defect", "of": {"defect": "Cr on Cu's site"}, "method": {"name": "r²SCAN supercell at one k-point, searched from several starting structures in PBEsol, corrected for its size, and set against HSE06's band edges", "program": "VASP 6.6.1, with our DFT code for the band edges and the permittivity, and pydefect 0.10.1 for the correction", "known_error": "Twenty-nine levels of Ti to Cu, nearly all in tetrahedral semiconductors, were 0.2 eV from measured ones on average, but both in gaps of over 3.5 eV were 0.8 too high; formation energies were 0.5 eV off for Schottky and Frenkel pairs, nearly all in halides, and a like calculation of neutral oxygen vacancies was 0.8 eV off."}, "notes": ["Charges from +3 to −3 were calculated, in a supercell of 64 atoms whose images lie 10.1 Å apart. There, at one mean-value k-point, away from Γ, VASP relaxed 36 defect structures with PBEsol, and then, with r²SCAN, the best at each charge that the defect held. A relaxation stops, often at its first step in the second functional, once it is predicted to gain under 4 meV more in the first or 8 meV in the second, and that gain is counted. One that runs out of steps may have up to 50 meV left. The size correction (after Kumagai and Oba) uses a static permittivity of 13.3 to 16.0 by axis.", "Where Cr has a partly filled d or f shell, its levels are less sure, since r²SCAN misplaces such a shell.", "The remaining notes are on the crystal's structure and ground state.", "r²SCAN puts Cu's and Ag's filled d levels too high, so such a compound's gap is typically 0.6 to 1.1 eV too narrow, and can close."], "caution": "Some of these results are doubtful; see the notes after them.", "structure": {"cell": {"a": 13.454, "b": 3.946, "c": 6.245}, "sites": [["Y", "4c", 0.1345, 0.25, 0.0023], ["Cu", "4c", 0.4565, 0.25, 0.1218], ["S", "4c", 0.2979, 0.25, 0.2562], ["S", "4c", 0.4612, 0.25, 0.7461]], "relaxed_in": "r²SCAN", "starting_structure": "a measured one from the Crystallography Open Database"}, "values": {"host_band_gap_eV": 2.67, "stable_charges": [2, 1, 0, -1], "transition_levels": [{"charges": "+2/+1", "above_valence_band_eV": 0.42, "below_conduction_band_eV": 2.25}, {"charges": "+1/0", "above_valence_band_eV": 1.06, "below_conduction_band_eV": 1.61}, {"charges": "0/-1", "above_valence_band_eV": 2.65, "below_conduction_band_eV": 0.02}], "formation_energy_with_fermi_level_at_valence_band_top_eV": {"+2": 0.21, "+1": 0.63, "0": 1.69, "-1": 4.34, "-2": 7.47}, "formation_energy_with_fermi_level_in_mid_gap_eV": 1.69, "growth_for_these_energies": {"favours_the_defect": "most", "chemical_potentials_from_elements_at_0_K_eV": {"Cr": -1.54, "Cu": 0.0}, "in_equilibrium_with": ["elemental Cu", "solid Y₂S₃ (structure by analogy)", "solid CuCr₂S₄ from the Materials Project"]}, "unpaired_electrons": {"+2": 3, "+1": 4, "0": 5, "-1": 4}, "capture_of_a_carrier": {"charge_before": 1, "captures": "electron", "zero_phonon_line_eV": 1.61, "relaxation_energy_eV": 0.33, "mean_phonon_energy_meV": 32, "huang_rhys_factor": 10.1, "classical_barrier_to_nonradiative_capture_eV": 1.26, "emission_peak_if_radiative_eV": 1.28, "emission_width_at_300_K_eV": 0.32}}, "ground_state": {"method": "r²SCAN", "program": "our DFT code", "energy_above_hull_meV_per_atom": 0, "magnetic_order": "none"}, "notes_on_the_results": {"notes": ["Aligned by the mean electrostatic potential, HSE06's valence-band top lies 0.65 eV below r²SCAN's, and its conduction-band bottom 0.10 eV above r²SCAN's, whose gap is 1.92 eV with the supercell's settings. Unless it is said below, a deep level stays put while those edges move, so its depth changes by that edge's shift.", "At a charge of +2, with three unpaired electrons and 88% of the atoms' spin on one Cr, it has 4 S at 2.29 to 2.32 Å and 2 Cu at 2.75 Å, where Cu had 4 S at 2.29 to 2.41 Å and 2 Cu at 2.75 Å. At a charge of +1, with four unpaired electrons and 93% of the atoms' spin on one Cr, it has 4 S at 2.33 to 2.41 Å and 2 Cu at 2.76 Å, where Cu had 4 S at 2.29 to 2.41 Å and 2 Cu at 2.75 Å. At a charge of 0, with five unpaired electrons and 89% of the atoms' spin on one Cr, it has 4 S at 2.41 to 2.45 Å and 2 Cu at 2.79 Å, where Cu had 4 S at 2.29 to 2.41 Å and 2 Cu at 2.75 Å. At a charge of −1, with four unpaired electrons and 92% of the atoms' spin on one Cr, it has 4 S at 2.39 to 2.45 Å and 2 Cu at 2.78 Å, where Cu had 4 S at 2.29 to 2.41 Å and 2 Cu at 2.75 Å.", "At a charge of +1 the defect can capture an electron from the conduction-band bottom, which frees 1.61 eV. The atoms then move, by 1.9 amu^½ Å in mass-weighted distance, and give 0.33 eV to phonons, so the emission peaks at 1.28 eV. Of that relaxation, 0.12 eV is the correction for the cell's size, mostly for the ions' polarisation beyond it. The motion and its forces are only those within the cell. By the forces that set off that motion, the phonons' mean energy is 32 meV, and so the Huang–Rhys factor is 10. That makes the band 0.24 eV wide at half its height in the cold, and 0.32 eV at 300 K. The two states' parabolas cross 1.3 eV up, which is the classical barrier to capture without light. Any error in HSE06's gap passes into these energies. Stiff modes rule the phonons' mean energy, so the Huang–Rhys factor is a lower bound. This isn't the light of a transition within Cr's own d or f shells, which wasn't calculated. In our tests in GaN, this method's emission peaks were 0.15 to 0.9 eV too low.", "With the Fermi level at the valence-band top, the formation energy is 10.90 eV at a charge of −3. By these runs that charge is never stable, and in a larger cell the defect may not keep it.", "At a charge of −2, where it isn't stable, the last carriers may be the band's own, which only so small a cell holds near the defect. The level (+2/+1) lies inside r²SCAN's own valence band, and would leave the gap if it moved with that edge to HSE06's. The level (0/−1) lies inside r²SCAN's own conduction band, and would leave the gap if it moved with that edge to HSE06's. The level (0/−1) lies so near the conduction-band bottom that the charge −1 may not be stable. Only the nearest neighbours are listed, so longer bonds may be left out. HSE06 often makes so wide a gap too narrow, by a few tenths of an eV or, in the widest, by over 2 eV, so levels may lie further from one edge or both than is given, and one just inside the true gap may be missed. The edges' error also passes into the formation energies of charged states, and of those with a shallow or localised carrier.", "Another form of this crystal is 1 meV per atom lower, so this one may be unstable to a distortion that this supercell can't hold."]}, "run_times": {"this_property": ["Our DFT code, r²SCAN single point (16 atoms, 30 k-points): 10 s on 4 vCPUs (AMD EPYC).", "Our DFT code, HSE06 single point with band energies (16 atoms, 30 k-points, bands at 4 k-points): 1.8 min on 16 vCPUs (AMD EPYC).", "Our DFT code, r²SCAN single point with band energies (16 atoms, 64 k-points, bands at 4 k-points): 16 s on 4 vCPUs (AMD EPYC).", "Our DFT code, r²SCAN DFPT Γ-point phonons, permittivity and Born charges with their ground state (16 atoms, 48 k-points, further k-points of its own for the field's response): 88 s on 16 vCPUs (AMD EPYC).", "pydefect, finite-size charge corrections, 39 runs: 2 to 4 s each on 4 vCPUs, summing to 92 s.", "Its runs, timed or not, include those on the perfect crystal, and any on an element, but not those behind its hull of competing phases."]}}